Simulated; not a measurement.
{"material": "amorphous SiO₂/largely crystalline HfO₂ with an oxide layer of 50% C and 50% Ca", "family": "dipole layers between amorphous silica and largely crystalline hafnia", "design": {"dopant": "C", "codopant": "Ca", "share": 50}, "added_cations_1e14_per_cm2": {"C": 3.63, "Ca": 3.63}, "method": "Learned potentials made this structure. NEP89 quenched the two films, and PET-MAD relaxed them, and then, with every mass set to 25 u, melted the middle of the stack at 5000 K, held it at 3200 K for 4.5 ps, cooled it to 1400 K in 9 ps and then to 100 K, and relaxed it. r²SCAN at 500 eV (PAW, Γ point, dipole correction) then relaxed it for up to 12 steps, towards 0.12 eV/Å. Atoms tagged 0 stayed where the potentials put them, and those tagged 2 moved as one body. The undoped stacks' and crystalline oxides' values were calculated beforehand in the DFT code, with the same PAW files. A threshold shift is the vacuum step of a blank, which is the same stack with a layer of HfO₂, less this stack's. In trials with C alone, no chain of bonds joined the silica to the hafnia in 12 of 16 cells. The shift of such a cell is that of two separate faces with the oxide between them, and not of a bonded gate stack. About half of the carbon was free CO₂.", "check_against_measurements": "This method missed its check: for six elements, differences between mean shifts were 0.32 V off, where 0.25 was allowed and predicting no change gives 0.44. That supports a large change's direction, and not its size. The other quantities are unchecked. No measured shift was compared for C. No measured shift was compared for Ca.", "limits": "There is no silicon channel, gate metal or fixed charge, and the layer was put at the interface by hand. The potentials have no explicit long-range electrostatics. PET-MAD's energies favour large dipoles more than r²SCAN's do, so it probably exaggerates differences between layers. The slab's free faces can set its gap. The melt's height is fixed by an assumed volume for each oxide, which the added thickness mostly repeats.", "note": "This is one small glass. Its step scatters from glass to glass by 0.6 to 1.2 V, depending on the layer, so only the mean of many is a prediction. A state's shares are as the DFT code divides it among the atoms, and another division would give other shares.", "zero_of_the_shifts": "The blank only adds HfO₂ to HfO₂, which should shift nothing, yet its vacuum step lies 0.26 ± 0.05 V from that of the stack with no layer, for an unknown cause. So the zero of these shifts is unsure by about that much, and those from the blank were mostly more negative than the measured ones.", "threshold_shift_of_all_cells_V": {"mean": -0.777, "standard_error": 0.092, "cells": 124, "mean_from_the_stack_with_no_layer": -0.517}, "r2SCAN": {"vacuum_step_hafnia_less_silica_eV": -0.916, "slab_gap_eV": 4.452, "highest_filled_state_shares": {"Si": 0.0, "O": 0.94, "Hf": 0.04, "Ca": 0.01, "C": 0.0}, "lowest_empty_state_shares": {"Si": 0.02, "O": 0.44, "Hf": 0.5, "Ca": 0.01, "C": 0.02}, "threshold_shift_V": -1.166, "largest_force_left_eV_per_angstrom": 1.085, "dopants": {"C": {"effective_coordination_number": 2.49, "oxygen_bond_angstrom": 1.223, "share_of_its_oxygens_on_Si": 0.0, "share_of_its_oxygens_on_Hf": 0.4}, "Ca": {"effective_coordination_number": 5.93, "oxygen_bond_angstrom": 2.382, "share_of_its_oxygens_on_Si": 0.14, "share_of_its_oxygens_on_Hf": 0.71}}, "Si_O_Si_bridges": 47, "oxygens_on_one_Si": 2, "O_O_bonds": 0}, "structure_from_the_learned_potentials": {"cell_angstrom": [10.5, 10.5, 29.0], "elements": "Si Si Si O O Si O Si O O O O O Si O Si O Si O O O Si O O Si O O O O O Si Si Si O Si Si O Si O O O O Si O Si O O O O O Si Si O O O Si Si O O O Si O O Si O O O O O O O O Hf O O O Hf O O O O O O O O O O O Hf Hf O O O O Hf O Hf Hf Hf Hf Hf O O O O Hf O Hf O Hf Hf O O O O Hf O O Hf O Hf Hf Hf O O Hf Hf O Hf Hf O O O O Hf O O O O O O O O O O O Ca O O O Ca Ca O C O C C O O O O Ca C O", "tags": "10000010011110101010001000001111110011000001101000111111111011110110100012221221221222211111122111212121121212221121112221122111221221211122122111111111111111111111", "positions_angstrom": [[4.259, 6.085, 11.712], [4.351, 6.326, 8.64], [2.448, 8.462, 7.791], [2.838, 4.144, 5.951], [7.627, 9.33, 5.093], [5.653, 1.527, 7.54], [5.156, 0.776, 8.867], [7.677, 0.293, 5.788], [6.146, 0.677, 6.221], [0.57, 4.255, 12.504], [7.658, 7.773, 12.31], [3.872, 6.266, 10.166], [2.95, 10.121, 12.38], [7.079, 5.138, 5.893], [8.2, 10.082, 11.246], [1.261, 4.443, 6.201], [1.907, 4.036, 10.213], [0.442, 7.311, 6.142], [3.944, 7.54, 12.43], [1.574, 8.473, 6.408], [0.241, 3.421, 5.4], [9.214, 2.897, 5.716], [8.458, 5.113, 12.061], [8.537, 1.519, 5.057], [8.112, 7.9, 5.723], [5.745, 7.101, 8.482], [7.882, 7.853, 7.344], [10.353, 6.924, 7.592], [9.854, 3.723, 10.283], [0.468, 0.155, 11.237], [0.126, 7.524, 9.104], [9.578, 10.232, 10.389], [7.466, 6.322, 11.524], [0.251, 6.103, 9.882], [7.291, 6.694, 8.333], [4.309, 4.074, 6.629], [5.721, 9.543, 12.632], [7.373, 9.418, 12.474], [3.362, 9.729, 8.139], [4.557, 2.524, 6.942], [8.149, 4.062, 5.332], [8.451, 0.153, 7.205], [8.473, 1.536, 8.074], [9.696, 8.719, 9.723], [3.939, 10.425, 9.433], [7.405, 5.312, 7.485], [1.532, 8.316, 9.108], [3.285, 7.091, 7.705], [7.002, 2.208, 8.144], [9.685, 7.836, 5.289], [4.234, 9.117, 12.049], [9.55, 3.857, 11.94], [7.774, 6.518, 9.898], [3.298, 4.831, 12.272], [9.014, 2.522, 12.825], [8.787, 1.348, 14.104], [2.018, 0.698, 11.507], [9.239, 0.989, 9.413], [10.103, 0.791, 14.814], [4.376, 4.826, 8.064], [2.017, 3.833, 11.823], [5.894, 5.832, 11.824], [2.158, 2.215, 12.152], [0.566, 4.542, 9.438], [0.984, 4.418, 7.82], [2.779, 0.832, 10.083], [4.436, 9.268, 10.445], [9.368, 2.627, 7.314], [7.742, 1.967, 15.232], [7.318, 6.586, 5.159], [1.026, 5.926, 5.563], [5.529, 4.662, 5.704], [1.413, 10.017, 19.71], [3.914, 6.466, 22.121], [6.401, 1.219, 23.88], [3.914, 9.965, 22.122], [6.853, 2.949, 19.885], [6.443, 6.466, 21.923], [1.196, 6.462, 21.944], [5.315, 4.736, 20.191], [6.4, 4.717, 23.877], [3.602, 1.212, 23.94], [7.848, 1.248, 19.848], [8.841, 8.214, 23.943], [1.156, 4.712, 23.9], [6.401, 8.222, 23.873], [9.17, 2.959, 22.128], [5.167, 1.323, 16.574], [6.801, 9.995, 19.791], [4.066, 8.36, 18.537], [5.29, 8.179, 20.274], [0.184, 4.707, 20.296], [2.831, 7.739, 16.841], [6.443, 9.973, 21.919], [2.453, 6.463, 23.523], [10.456, 6.457, 18.356], [1.266, 6.563, 19.869], [9.288, 4.766, 18.602], [10.288, 1.21, 22.423], [6.354, 2.857, 16.47], [7.694, 9.964, 23.508], [2.69, 5.509, 19.108], [1.198, 9.964, 21.942], [8.588, 6.184, 15.506], [2.962, 2.999, 18.414], [2.452, 2.961, 23.523], [0.174, 9.788, 18.093], [10.285, 4.71, 22.426], [10.498, 8.302, 20.245], [7.694, 6.463, 23.51], [2.452, 9.963, 23.524], [9.17, 9.962, 22.126], [2.53, 8.209, 19.836], [7.956, 9.8, 17.993], [6.445, 2.962, 21.92], [1.334, 2.844, 19.757], [5.372, 9.92, 18.383], [0.114, 1.215, 20.186], [7.693, 2.96, 23.509], [3.601, 8.213, 23.94], [5.032, 4.715, 22.404], [4.285, 4.608, 18.378], [6.645, 6.517, 19.804], [1.198, 2.957, 21.941], [3.916, 2.964, 22.124], [9.251, 8.252, 18.475], [4.105, 1.21, 18.595], [5.189, 6.57, 18.284], [5.031, 8.217, 22.402], [5.033, 1.215, 22.403], [7.844, 8.216, 20.023], [1.157, 8.214, 23.9], [8.84, 4.71, 23.941], [9.57, 8.062, 16.281], [10.286, 8.213, 22.425], [7.934, 4.716, 20.1], [2.882, 10.105, 18.152], [2.594, 1.184, 20.05], [1.157, 1.215, 23.9], [8.843, 1.21, 23.942], [0.042, 3.18, 18.26], [9.171, 6.462, 22.131], [3.6, 4.714, 23.938], [5.312, 1.187, 20.283], [4.813, 8.404, 16.155], [2.449, 5.197, 15.295], [9.318, 1.246, 18.095], [7.877, 10.442, 13.673], [7.909, 6.45, 18.158], [5.667, 2.379, 11.636], [6.274, 6.467, 16.249], [0.762, 9.575, 15.778], [5.25, 4.513, 16.486], [1.764, 6.052, 14.917], [7.882, 3.294, 17.86], [8.595, 7.424, 15.672], [3.506, 8.435, 15.963], [2.966, 9.126, 15.087], [5.49, 2.885, 18.436], [5.503, 3.068, 13.842], [1.094, 6.91, 14.52], [6.514, 10.041, 16.071], [5.591, 2.72, 12.737], [7.544, 8.128, 15.364]]}, "structure_after_r2SCAN": {"cell_angstrom": [10.5, 10.5, 29.0], "elements": "Si Si Si O O Si O Si O O O O O Si O Si O Si O O O Si O O Si O O O O O Si Si Si O Si Si O Si O O O O Si O Si O O O O O Si Si O O O Si Si O O O Si O O Si O O O O O O O O Hf O O O Hf O O O O O O O O O O O Hf Hf O O O O Hf O Hf Hf Hf Hf Hf O O O O Hf O Hf O Hf Hf O O O O Hf O O Hf O Hf Hf Hf O O Hf Hf O Hf Hf O O O O Hf O O O O O O O O O O O Ca O O O Ca Ca O C O C C O O O O Ca C O", "tags": "10000010011110101010001000001111110011000001101000111111111011110110100012221221221222211111122111212121121212221121112221122111221221211122122111111111111111111111", "positions_angstrom": [[4.286, 6.121, 11.675], [4.351, 6.326, 8.64], [2.448, 8.462, 7.791], [2.838, 4.144, 5.951], [7.627, 9.33, 5.093], [5.653, 1.527, 7.54], [5.133, 0.778, 8.863], [7.677, 0.293, 5.788], [6.146, 0.677, 6.221], [0.602, 4.387, 12.397], [7.629, 7.819, 12.184], [3.848, 6.298, 10.148], [2.796, 10.209, 12.329], [7.079, 5.138, 5.893], [8.101, 10.068, 11.022], [1.261, 4.443, 6.201], [1.961, 4.096, 10.163], [0.442, 7.311, 6.142], [4.02, 7.545, 12.413], [1.574, 8.473, 6.408], [0.241, 3.421, 5.4], [9.214, 2.897, 5.716], [8.478, 5.164, 11.996], [8.537, 1.519, 5.057], [8.112, 7.9, 5.723], [5.745, 7.101, 8.482], [7.882, 7.853, 7.344], [10.353, 6.924, 7.592], [9.884, 3.785, 10.175], [0.393, 0.188, 11.193], [0.136, 7.54, 9.092], [9.552, 10.245, 10.31], [7.479, 6.357, 11.45], [0.295, 6.142, 9.888], [7.291, 6.694, 8.333], [4.309, 4.074, 6.629], [5.768, 9.643, 12.649], [7.374, 9.473, 12.335], [3.362, 9.729, 8.139], [4.557, 2.524, 6.942], [8.149, 4.062, 5.332], [8.451, 0.153, 7.205], [8.473, 1.536, 8.074], [9.695, 8.735, 9.665], [3.909, 10.434, 9.463], [7.405, 5.312, 7.485], [1.535, 8.33, 9.104], [3.285, 7.091, 7.705], [7.002, 2.208, 8.144], [9.685, 7.836, 5.289], [4.169, 9.204, 12.252], [9.612, 3.97, 11.802], [7.831, 6.521, 9.852], [3.349, 4.851, 12.244], [9.105, 2.596, 12.574], [9.04, 1.412, 13.774], [1.936, 0.77, 11.424], [9.28, 1.04, 9.38], [10.404, 0.927, 14.406], [4.376, 4.826, 8.064], [2.053, 3.898, 11.769], [5.922, 5.831, 11.725], [2.097, 2.281, 12.077], [0.616, 4.597, 9.405], [0.984, 4.418, 7.82], [2.707, 0.876, 10.004], [4.37, 9.381, 10.593], [9.368, 2.627, 7.314], [8.128, 2.014, 15.001], [7.318, 6.586, 5.159], [1.026, 5.926, 5.563], [5.529, 4.662, 5.704], [1.794, 10.397, 18.966], [4.345, 6.857, 21.373], [6.832, 1.61, 23.132], [4.345, 10.356, 21.375], [7.26, 3.362, 19.14], [6.875, 6.857, 21.175], [1.628, 6.853, 21.196], [5.728, 5.089, 19.464], [6.832, 5.108, 23.13], [4.033, 1.603, 23.193], [8.267, 1.68, 18.999], [9.272, 8.604, 23.196], [1.587, 5.103, 23.152], [6.832, 8.613, 23.125], [9.602, 3.35, 21.381], [5.404, 1.69, 15.85], [7.23, 10.417, 19.063], [4.49, 8.733, 17.846], [5.692, 8.572, 19.534], [0.534, 5.08, 19.552], [3.172, 8.061, 16.096], [6.874, 10.364, 21.171], [2.884, 6.854, 22.776], [10.85, 6.833, 17.613], [1.648, 6.918, 19.134], [9.668, 5.152, 17.855], [10.72, 1.602, 21.676], [6.608, 3.204, 15.784], [8.125, 10.355, 22.76], [3.02, 5.688, 18.556], [1.629, 10.355, 21.195], [8.999, 6.532, 14.778], [3.323, 3.326, 17.616], [2.884, 3.352, 22.776], [0.576, 10.143, 17.341], [10.717, 5.101, 21.678], [10.9, 8.69, 19.51], [8.125, 6.854, 22.763], [2.884, 10.354, 22.776], [9.601, 10.352, 21.379], [2.915, 8.538, 19.053], [8.36, 10.168, 17.288], [6.877, 3.353, 21.173], [1.714, 3.242, 18.987], [5.784, 10.303, 17.664], [0.527, 1.597, 19.436], [8.125, 3.351, 22.762], [4.032, 8.604, 23.192], [5.463, 5.106, 21.656], [4.629, 4.949, 17.694], [7.045, 6.898, 19.079], [1.629, 3.348, 21.194], [4.348, 3.355, 21.377], [9.643, 8.634, 17.771], [4.47, 1.568, 17.86], [5.527, 6.903, 17.597], [5.462, 8.608, 21.654], [5.464, 1.606, 21.656], [8.239, 8.6, 19.311], [1.588, 8.605, 23.153], [9.271, 5.101, 23.194], [9.966, 8.399, 15.594], [10.718, 8.604, 21.678], [8.335, 5.125, 19.376], [3.281, 10.439, 17.394], [2.988, 1.555, 19.299], [1.588, 1.606, 23.153], [9.274, 1.6, 23.194], [0.394, 3.558, 17.502], [9.602, 6.854, 21.384], [4.031, 5.106, 23.191], [5.741, 1.57, 19.543], [5.22, 8.658, 15.564], [1.931, 5.47, 14.965], [9.688, 1.616, 17.124], [8.043, 10.598, 13.377], [8.28, 6.857, 17.428], [5.909, 2.613, 11.318], [6.701, 6.731, 15.612], [1.251, 9.762, 15.105], [5.498, 4.873, 15.775], [1.573, 6.393, 14.358], [8.183, 3.825, 17.091], [8.978, 7.762, 15.022], [3.966, 8.6, 15.255], [3.523, 9.153, 14.208], [5.848, 3.242, 17.717], [6.235, 3.408, 13.481], [1.252, 7.331, 13.724], [6.837, 10.397, 15.505], [6.085, 3.005, 12.392], [7.893, 8.448, 14.829]]}, "run_times": ["melt and quench of 2 cells with the learned potential PET-MAD, 64 runs (164 atoms): 2,156 to 4,932 s each on 4 vCPUs (AMD EPYC, Intel Xeon).", "r²SCAN relaxation, 125 runs (164 atoms): 141 to 1,114 s each on 16 vCPUs (AMD EPYC, Intel Xeon).", "HSE06 single point, 4 runs (164 atoms): 451 to 696 s each on 16 vCPUs (AMD EPYC)."]}